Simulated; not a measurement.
{"subject": "Diffusion of the O vacancy, at charge 0, along the (001) twin boundary of HfO2 (monoclinic)", "series": ["Vacancies, alone or with a guest, diffusing along the (001) twin boundary of HfO2 (monoclinic), in which the moving element or its charge changes", "Diffusion of the O vacancy, at charge 0, along grain boundaries of HfO2 (monoclinic), in which the boundary changes"], "method": "Plane-wave PAW r²SCAN, at a cutoff of 540 eV, with no spin–orbit coupling, zero-point energy, tunnelling or entropy. The periodic cell has 336 sites and one defect, 10.4 Å from its images. Its size is fixed, as are the atoms at its second boundary, 18.4 Å away. The perfect crystal's cell has 240 sites, and meshes that are about as dense. A learned potential proposed the defect's forms and the hops between them, some of several atoms at once, within about 4.5 Å of the boundary. An optimiser of ours then relaxed on r²SCAN's forces the forms that might be lowest, and the forms and saddles of the lowest routes, aiming at 0.03 eV/Å, on 2 k-points and with a Gaussian smearing of 0.01 eV. Those runs had no spin. For some lesser hop it found only a path that stays under the route's top, and no saddle. Hops in which atoms pass from site to site in a ring round the cell were left out. Each relaxed hop was traced from end to end, in steps that move no atom by more than about 0.7 Å, so a short one may have no points but its ends and its top. No frequencies were calculated. Each energy is a single point on 2 k-points, with a search for lower electronic states, extrapolated from a smearing of 0.01 eV. In the hybrids that search is the program's lighter one. The other methods are such single points on r²SCAN's deciding structures, on 2 k-points, scaled to their own volume of HfO2: HSE06 (510 eV, lengths × 1), DD-PBE0 (510 eV, lengths × 1.001) and PBEsol (510 eV, lengths × 0.9974). Lengths, charges and moments are r²SCAN's. DD-PBE0 is a dielectric-dependent hybrid, whose share of exact exchange, 0.22, is one over r²SCAN's electronic permittivity of the host. Levels are means over the k-points, counted from the perfect crystal's valence edge. One with little share near the defect is the host's. A route is a chain of hops that carries the defect on without end, at least partly along the named direction, and its migration barrier is its highest point over that defect's lowest form. Of the host's atoms only O was sent from site to site, so forms and routes with antisites weren't sought, though any that turned up count. They could raise or lower the barrier. The clean boundary has the crystal's composition, and a strongly bound defect may mean that a real one doesn't. Each migration barrier counts from the lowest state in its own cell, so where the boundary binds the mover it can have a higher one than the crystal and still carry more.", "known_errors": "In random cases with a gap, a second search, twice as hard and on another potential, changed the easiest direction's value by 0.14 eV on average (10% of the mean value), and by over 0.1 eV in 2 of 12, and the other direction's by 0.05 eV on average (3% of the mean value), and by over 0.1 eV in 1 of 10. In tests, mostly of metals' grain boundaries, a new search in a cell of about twice the area changed the easiest direction's value by 0.15 eV on average (8% of the mean value), and by over 0.1 eV in 7 of 12, and the other direction's by 0.13 eV on average (6% of the mean value), and by over 0.1 eV in 3 of 11. One ordered boundary or interface at 0 K isn't a real one, which is more disordered and has many routes.", "lab_check": "This sort missed its lab check, of migration barriers in oxides. The mean error of r²SCAN was 2.69 eV for 6 measured activation energies, none in HfO₂ (75% of their size, with all of ours too low). Differences between movers in one oxide were off by 2.33 eV, or 166% of their measured size. A measured one can include the cost of forming the defect, which a migration barrier doesn't.", "clean_boundary": {"method": "r²SCAN", "crystal": "monoclinic", "disorientation_deg": 180.0, "energy_J_m2": 0.522, "excess_volume_A": 0.12, "work_of_separation_J_m2": 2.94, "roomiest_hole_radius_A": 2.12, "roomiest_hole_radius_in_the_bulk_A": 2.03, "repeat_in_coincidence_cells": 1, "found_by": "A search of 1,530 trials on interatomic potentials, ranked by the learned PET-MAD, varied the grains' slide, the boundary's number of atoms and its repeat, at the crystal's composition. r²SCAN relaxed the lowest candidates, and this is the lowest of those that ended soundly, or the simplest that ties with it."}, "gap_of_the_perfect_crystal_eV": {"r²SCAN": 4.59, "HSE06": 5.68, "DD-PBE0": 6.15, "PBEsol": 4.0}, "doubts": ["Some of these results are doubtful; see the notes after them."], "in_the_perfect_crystal": [{"defect": "the O vacancy", "searched": {"PET-MAD": {"starts": 10, "forms": 2, "paths": 21}, "r²SCAN": {"forms": 2, "paths": 1, "further_tops_looked_at": 2}}, "forms": [{"form": "A", "emptiest_O_site_before_it_was_emptied": {"neighbours_A": {"Hf": [2.14, 2.16, 2.24, 2.25]}, "next_atom_beyond_those_A": 2.53, "Voronoi_volume_A3": 12.2}, "nearest_atom_to_that_site_now_A": 2.13, "levels": {"r²SCAN": {"highest_filled": {"eV": 2.48, "share_near_the_defect": 0.87}, "lowest_empty": {"eV": 4.56, "share_near_the_defect": 0.3}}, "HSE06": {"highest_filled": {"eV": 2.89, "share_near_the_defect": 0.88}, "lowest_empty": {"eV": 5.64, "share_near_the_defect": 0.34}}}, "over_the_lowest_form_eV": {"r²SCAN": 0.0}}, {"form": "B", "emptiest_O_site_before_it_was_emptied": {"neighbours_A": {"Hf": [2.04, 2.05, 2.14]}, "next_atom_beyond_those_A": 2.53, "Voronoi_volume_A3": 13.2}, "nearest_atom_to_that_site_now_A": 1.97, "levels": {"r²SCAN": {"highest_filled": {"eV": 3.01, "share_near_the_defect": 0.87}, "lowest_empty": {"eV": 4.75, "share_near_the_defect": 0.04}}}, "over_the_lowest_form_eV": {"r²SCAN": 0.08}}], "main_hops": [{"hop": 1, "between_forms": ["B", "B"], "atoms_that_move_A": [["O", 2.69]], "O_at_the_top": {"neighbours_A": {"Hf": [1.97, 2.22, 2.34]}, "next_atom_beyond_those_A": 2.64, "Voronoi_volume_A3": 14.1, "Bader_charge_e": -1.49, "moment_muB": 0.01}, "levels": {"r²SCAN": {"highest_filled": {"eV": 3.35, "share_near_the_defect": 0.87}, "lowest_empty": {"eV": 4.5, "share_near_the_defect": 0.75}}, "HSE06": {"highest_filled": {"eV": 3.92, "share_near_the_defect": 0.88}, "lowest_empty": {"eV": 5.53, "share_near_the_defect": 0.77}}}, "top_over_its_two_ends_eV": {"r²SCAN": [1.87, 1.87]}, "top_over_the_lowest_form_eV": {"r²SCAN": 1.95}}], "lowest_route_in_any_direction": {"hops_in_a_repeat": 2, "repeat_A": 5.29, "highest_hop": 1, "migration_barrier_eV": {"r²SCAN": 1.95, "HSE06": 2.09, "DD-PBE0": 2.08, "PBEsol": 1.78}}}], "at_the_boundary": [{"defect": "the O vacancy", "searched": {"PET-MAD": {"starts": 37, "forms": 10, "paths": 111}, "r²SCAN": {"forms": 8, "paths": 16, "further_tops_looked_at": 36}}, "forms": [{"form": "A", "emptiest_O_site_before_it_was_emptied": {"height_A": 0.68, "neighbours_A": {"Hf": [2.0, 2.03, 2.19]}, "next_atom_beyond_those_A": 2.54, "Voronoi_volume_A3": 12.7}, "nearest_atom_to_that_site_now_A": 1.87, "levels": {"r²SCAN": {"highest_filled": {"eV": 2.78, "share_near_the_defect": 0.86}, "lowest_empty": {"eV": 4.72, "share_near_the_defect": 0.61}}, "HSE06": {"highest_filled": {"eV": 3.22, "share_near_the_defect": 0.87}, "lowest_empty": {"eV": 5.83, "share_near_the_defect": 0.62}}}, "over_the_lowest_form_eV": {"r²SCAN": 0.0}}, {"form": "B", "emptiest_O_site_before_it_was_emptied": {"height_A": 1.16, "neighbours_A": {"Hf": [2.08, 2.2, 2.27, 2.28], "O": [2.5, 2.61, 2.66]}, "next_atom_beyond_those_A": 2.68, "Voronoi_volume_A3": 12.2}, "nearest_atom_to_that_site_now_A": 2.03, "levels": {"r²SCAN": {"highest_filled": {"eV": 2.52, "share_near_the_defect": 0.87}, "lowest_empty": {"eV": 4.66, "share_near_the_defect": 0.55}}, "HSE06": {"highest_filled": {"eV": 2.94, "share_near_the_defect": 0.88}, "lowest_empty": {"eV": 5.75, "share_near_the_defect": 0.58}}}, "over_the_lowest_form_eV": {"r²SCAN": 0.01}}, {"form": "C", "emptiest_O_site_before_it_was_emptied": {"height_A": 1.49, "neighbours_A": {"Hf": [2.13, 2.13, 2.14]}, "next_atom_beyond_those_A": 2.47, "Voronoi_volume_A3": 12.5}, "nearest_atom_to_that_site_now_A": 2.1, "levels": {"r²SCAN": {"highest_filled": {"eV": 2.45, "share_near_the_defect": 0.86}, "lowest_empty": {"eV": 4.5, "share_near_the_defect": 0.66}}}, "over_the_lowest_form_eV": {"r²SCAN": 0.04}}, {"form": "D", "emptiest_O_site_before_it_was_emptied": {"height_A": 4.09, "neighbours_A": {"Hf": [2.12, 2.13, 2.28, 2.32], "O": [2.54, 2.59, 2.63, 2.65]}, "next_atom_beyond_those_A": 2.7, "Voronoi_volume_A3": 12.4}, "nearest_atom_to_that_site_now_A": 2.11, "levels": {"r²SCAN": {"highest_filled": {"eV": 2.6, "share_near_the_defect": 0.87}, "lowest_empty": {"eV": 4.61, "share_near_the_defect": 0.56}}}, "over_the_lowest_form_eV": {"r²SCAN": 0.08}}, {"form": "E", "emptiest_O_site_before_it_was_emptied": {"height_A": 1.92, "neighbours_A": {"Hf": [2.03, 2.06, 2.26]}, "next_atom_beyond_those_A": 2.5, "Voronoi_volume_A3": 13.3}, "nearest_atom_to_that_site_now_A": 1.94, "levels": {"r²SCAN": {"highest_filled": {"eV": 2.97, "share_near_the_defect": 0.86}, "lowest_empty": {"eV": 4.71, "share_near_the_defect": 0.44}}}, "over_the_lowest_form_eV": {"r²SCAN": 0.13}}, {"form": "F", "emptiest_O_site_before_it_was_emptied": {"height_A": 3.25, "neighbours_A": {"Hf": [2.03, 2.06, 2.13]}, "next_atom_beyond_those_A": 2.54, "Voronoi_volume_A3": 13.0}, "nearest_atom_to_that_site_now_A": 1.93, "levels": {"r²SCAN": {"highest_filled": {"eV": 2.92, "share_near_the_defect": 0.87}, "lowest_empty": {"eV": 4.8, "share_near_the_defect": 0.34}}}, "over_the_lowest_form_eV": {"r²SCAN": 0.14}}, {"form": "G", "emptiest_O_site_before_it_was_emptied": {"height_A": 3.79, "neighbours_A": {"Hf": [2.13, 2.15, 2.27, 2.29]}, "next_atom_beyond_those_A": 2.54, "Voronoi_volume_A3": 12.5}, "nearest_atom_to_that_site_now_A": 2.12, "levels": {"r²SCAN": {"highest_filled": {"eV": 2.5, "share_near_the_defect": 0.88}, "lowest_empty": {"eV": 4.61, "share_near_the_defect": 0.6}}}, "over_the_lowest_form_eV": {"r²SCAN": 0.17}}, {"form": "H", "emptiest_O_site_before_it_was_emptied": {"height_A": 4.66, "neighbours_A": {"Hf": [2.04, 2.08, 2.12]}, "next_atom_beyond_those_A": 2.54, "Voronoi_volume_A3": 13.4}, "nearest_atom_to_that_site_now_A": 1.96, "levels": {"r²SCAN": {"highest_filled": {"eV": 2.89, "share_near_the_defect": 0.87}, "lowest_empty": {"eV": 4.75, "share_near_the_defect": 0.45}}}, "over_the_lowest_form_eV": {"r²SCAN": 0.24}}], "main_hops": [{"hop": 1, "between_forms": ["B", "E"], "atoms_that_move_A": [["O", 2.31]], "O_at_the_top": {"height_A": 1.32, "neighbours_A": {"Hf": [1.97, 2.0]}, "next_atom_beyond_those_A": 2.68, "Voronoi_volume_A3": 16.0, "Bader_charge_e": -1.38}, "levels": {"r²SCAN": {"highest_filled": {"eV": 3.78, "share_near_the_defect": 0.72}, "lowest_empty": {"eV": 4.7, "share_near_the_defect": 0.54}}}, "top_over_its_two_ends_eV": {"r²SCAN": [2.13, 2.0]}, "top_over_the_lowest_form_eV": {"r²SCAN": 2.14}}, {"hop": 2, "between_forms": ["B", "E"], "atoms_that_move_A": [["O", 2.82]], "O_at_the_top": {"height_A": 1.64, "neighbours_A": {"Hf": [2.01, 2.04]}, "next_atom_beyond_those_A": 2.32, "Voronoi_volume_A3": 14.1, "Bader_charge_e": -1.41, "moment_muB": -0.03}, "levels": {"r²SCAN": {"highest_filled": {"eV": 3.85, "share_near_the_defect": 0.84}, "lowest_empty": {"eV": 4.49, "share_near_the_defect": 0.79}}, "HSE06": {"highest_filled": {"eV": 4.55, "share_near_the_defect": 0.86}, "lowest_empty": {"eV": 5.46, "share_near_the_defect": 0.81}}}, "top_over_its_two_ends_eV": {"r²SCAN": [2.3, 2.18]}, "top_over_the_lowest_form_eV": {"r²SCAN": 2.31}}, {"hop": 3, "between_forms": ["E", "F"], "atoms_that_move_A": [["O", 2.89]], "O_at_the_top": {"height_A": 3.3, "neighbours_A": {"Hf": [1.93, 2.18]}, "next_atom_beyond_those_A": 2.48, "Voronoi_volume_A3": 13.6, "Bader_charge_e": -1.4, "moment_muB": 0.03}, "levels": {"r²SCAN": {"highest_filled": {"eV": 3.42, "share_near_the_defect": 0.84}, "lowest_empty": {"eV": 4.3, "share_near_the_defect": 0.75}}, "HSE06": {"highest_filled": {"eV": 4.04, "share_near_the_defect": 0.84}, "lowest_empty": {"eV": 5.29, "share_near_the_defect": 0.76}}}, "top_over_its_two_ends_eV": {"r²SCAN": [2.2, 2.2]}, "top_over_the_lowest_form_eV": {"r²SCAN": 2.33}}], "lowest_route_along_[100]": {"hops_in_a_repeat": 2, "repeat_A": {"[100]": 5.11, "[010]": 0.0}, "highest_hop": 2, "migration_barrier_eV": {"r²SCAN": 2.31, "HSE06": 2.45, "DD-PBE0": 2.44, "PBEsol": 2.02}}, "lowest_route_along_[010]": {"hops_in_a_repeat": 4, "repeat_A": {"[100]": 0.0, "[010]": 5.18}, "highest_hop": 3, "migration_barrier_eV": {"r²SCAN": 2.33, "HSE06": 2.46, "DD-PBE0": 2.45, "PBEsol": 2.03}}}], "result": {"in the perfect crystal": {"migration_barrier_eV": {"r²SCAN": 1.95, "HSE06": 2.09, "DD-PBE0": 2.08, "PBEsol": 1.78}}, "along [100]": {"migration_barrier_eV": {"r²SCAN": 2.31, "HSE06": 2.45, "DD-PBE0": 2.44, "PBEsol": 2.02}}, "along [010]": {"migration_barrier_eV": {"r²SCAN": 2.33, "HSE06": 2.46, "DD-PBE0": 2.45, "PBEsol": 2.03}}, "segregation_energy_eV_negative_if_bound": {"r²SCAN": -0.14, "HSE06": -0.14, "DD-PBE0": -0.14, "PBEsol": -0.14}, "easiest_top_over_the_lowest_state_in_the_perfect_crystal_eV": {"r²SCAN": 2.17, "HSE06": 2.31, "DD-PBE0": 2.31, "PBEsol": 1.88}, "easiest_direction_less_the_perfect_crystal_eV": {"r²SCAN": 0.36, "HSE06": 0.36, "DD-PBE0": 0.36, "PBEsol": 0.23}, "agreement": "The methods agree on the sign. In r²SCAN, HSE06, DD-PBE0 and PBEsol the migration barrier is higher along the boundary. They span 0.13 eV, or 36% of the largest.", "with_the_segregation_energy_counted": {"about": "That difference plus the segregation energy is the change in the activation energy of the flux that this defect carries, while it's dilute and in equilibrium with the perfect crystal. A strongly bound one soon fills its sites, and then gains less. Another defect may carry more.", "easiest_direction_less_the_perfect_crystal_eV": {"r²SCAN": 0.21, "HSE06": 0.22, "DD-PBE0": 0.23, "PBEsol": 0.1}, "agreement": "The methods agree on the sign. In r²SCAN, HSE06, DD-PBE0 and PBEsol that flux has a higher activation energy along the boundary. They span 0.13 eV, or 57% of the largest."}, "log10_rates": {"about": "The common logarithm of (kT/h) exp(−E/kT), per second, with that migration barrier as E. The prefactor is assumed, and entropies and correlation are left out, so it may be off by a few powers of ten. It's for a defect that is already there.", "at_400_C": {"easiest direction": {"r²SCAN": -4.1, "HSE06": -5.2, "DD-PBE0": -5.1, "PBEsol": -2.0, "spread": 3.2}, "perfect crystal": {"r²SCAN": -1.5, "HSE06": -2.5, "DD-PBE0": -2.4, "PBEsol": -0.2, "spread": 2.3}}, "at_1000_C": {"easiest direction": {"r²SCAN": 4.3, "HSE06": 3.7, "DD-PBE0": 3.8, "PBEsol": 5.4, "spread": 1.7}, "perfect crystal": {"r²SCAN": 5.7, "HSE06": 5.2, "DD-PBE0": 5.2, "PBEsol": 6.4, "spread": 1.2}}}}, "structures": {"of": "the O vacancy, at the boundary, relaxed in r²SCAN", "cell_A": [[10.2269, 5.1817, 0.0], [0.0, 10.3634, 0.0], [0.0, -0.7839, 36.7928]], "boundary_at_z_A": 18.4, "symbols": "Hf Hf Hf Hf Hf Hf Hf Hf O O O O O O O O O O O O O O O O O O O O O O O O O O O O O O O O Hf Hf Hf Hf Hf Hf Hf Hf Hf Hf Hf Hf Hf Hf Hf Hf Hf Hf Hf Hf Hf Hf Hf Hf Hf Hf Hf Hf Hf Hf Hf Hf Hf Hf Hf Hf Hf Hf Hf Hf Hf Hf Hf Hf Hf Hf Hf Hf Hf Hf Hf Hf Hf Hf Hf Hf Hf Hf Hf Hf Hf Hf Hf Hf Hf Hf Hf Hf Hf Hf Hf Hf Hf Hf Hf Hf Hf Hf Hf Hf Hf Hf Hf Hf Hf Hf Hf Hf Hf Hf Hf Hf Hf Hf Hf Hf Hf Hf Hf Hf Hf Hf Hf Hf O O O O O O O O O O O O O O O O O O O O O O O O O O O O O O O O O O O O O O O O O O O O O O O O O O O O O O O O O O O O O O O O O O O O O O O O O O O O O O O O O O O O O O O O O O O O O O O O O O O O O O O O O O O O O O O O O O O O O O O O O O O O O O O O O O O O O O O O O O O O O O O O O O O O O O O O O O O O O O O O O O O O O O O O O O O O O O O O O O O O O O O O O O O O O O O", "lowest_form_A": [[2.67, 0.2, 0.0], [0.33, 2.79, 0.0], [2.67, 5.38, 0.0], [0.33, 7.97, 0.0], [7.79, 5.38, 0.0], [5.44, 7.97, 0.0], [7.79, 10.56, 0.0], [5.44, 13.15, 0.0], [4.08, 4.1, 0.68], [1.13, 1.26, 1.16], [1.46, 3.83, 1.49], [3.5, 1.05, 1.92], [3.5, 3.74, 34.87], [1.46, 0.96, 35.31], [1.13, 3.53, 35.64], [4.08, 0.69, 36.11], [4.08, 9.28, 0.68], [1.13, 6.44, 1.16], [1.46, 9.01, 1.49], [3.5, 6.23, 1.92], [3.5, 8.92, 34.87], [1.46, 6.14, 35.31], [1.13, 8.71, 35.64], [4.08, 5.88, 36.11], [9.2, 9.28, 0.68], [6.24, 6.44, 1.16], [6.58, 9.01, 1.49], [8.61, 6.23, 1.92], [8.61, 8.92, 34.87], [6.58, 6.14, 35.31], [6.24, 8.71, 35.64], [9.2, 5.88, 36.11], [9.2, 14.46, 0.68], [6.24, 11.62, 1.16], [6.58, 14.19, 1.49], [8.61, 11.42, 1.92], [8.61, 14.1, 34.87], [6.58, 11.32, 35.31], [6.24, 13.89, 35.64], [9.2, 11.06, 36.11], [5.06, 4.99, 2.42], [2.24, 2.36, 2.82], [4.66, 2.82, 5.05], [1.77, 0.21, 5.47], [4.22, 4.96, 7.68], [1.33, 2.37, 8.1], [3.78, 2.81, 10.3], [0.89, 0.22, 10.73], [3.34, -0.21, 12.94], [0.44, 2.37, 13.35], [2.87, 2.83, 15.58], [0.04, 0.19, 15.94], [2.35, -0.08, 18.32], [4.79, 2.38, 18.41], [0.07, 4.59, 20.8], [2.87, 1.97, 21.19], [0.46, 2.43, 23.43], [3.34, -0.18, 23.85], [0.9, 4.57, 26.06], [3.78, 1.98, 26.48], [1.34, 2.42, 28.69], [4.22, -0.17, 29.11], [1.78, -0.61, 31.32], [4.66, 1.97, 31.74], [2.24, 2.43, 33.97], [5.06, -0.2, 34.37], [5.06, 10.17, 2.42], [2.24, 7.54, 2.82], [4.66, 8.0, 5.05], [1.77, 5.4, 5.47], [4.22, 10.14, 7.68], [1.33, 7.55, 8.1], [3.78, 8.0, 10.3], [0.89, 5.4, 10.73], [3.34, 4.97, 12.94], [0.45, 7.54, 13.35], [2.88, 8.02, 15.58], [0.05, 5.38, 15.98], [2.46, 5.0, 18.38], [4.78, 7.59, 18.4], [0.07, 9.8, 20.79], [2.89, 7.14, 21.21], [0.46, 7.62, 23.43], [3.34, 5.0, 23.86], [0.9, 9.75, 26.06], [3.78, 7.16, 26.49], [1.34, 7.6, 28.69], [4.22, 5.01, 29.11], [1.78, 4.58, 31.32], [4.66, 7.15, 31.74], [2.24, 7.61, 33.97], [5.06, 4.98, 34.37], [10.17, 10.17, 2.42], [7.35, 7.54, 2.82], [9.77, 8.0, 5.05], [6.88, 5.4, 5.47], [9.33, 10.14, 7.68], [6.44, 7.55, 8.1], [8.89, 7.99, 10.3], [6.0, 5.4, 10.72], [8.44, 4.96, 12.93], [5.56, 7.54, 13.35], [8.0, 8.0, 15.58], [5.17, 5.38, 15.97], [7.55, 4.99, 18.38], [9.99, 7.5, 18.39], [5.18, 9.77, 20.82], [7.99, 7.15, 21.2], [5.58, 7.61, 23.45], [8.46, 5.0, 23.85], [6.02, 9.75, 26.07], [8.9, 7.16, 26.48], [6.45, 7.6, 28.69], [9.34, 5.01, 29.11], [6.89, 4.58, 31.32], [9.78, 7.15, 31.74], [7.35, 7.61, 33.97], [10.17, 4.99, 34.37], [10.17, 15.35, 2.42], [7.35, 12.72, 2.82], [9.77, 13.18, 5.05], [6.88, 10.58, 5.47], [9.33, 15.32, 7.68], [6.44, 12.73, 8.1], [8.89, 13.17, 10.3], [6.0, 10.58, 10.73], [8.45, 10.15, 12.93], [5.55, 12.72, 13.36], [7.98, 13.17, 15.57], [5.16, 10.55, 15.99], [7.58, 10.15, 18.39], [9.9, 12.76, 18.4], [5.18, 14.96, 20.82], [8.0, 12.32, 21.21], [5.57, 12.79, 23.44], [8.46, 10.18, 23.85], [6.02, 14.93, 26.06], [8.9, 12.34, 26.48], [6.45, 12.78, 28.69], [9.34, 10.19, 29.11], [6.89, 9.76, 31.32], [9.78, 12.33, 31.74], [7.35, 12.8, 33.97], [10.17, 10.17, 34.37], [3.83, 3.59, 3.25], [0.65, 1.28, 3.79], [1.09, 3.93, 4.09], [3.01, 1.61, 4.66], [3.43, 4.23, 5.84], [0.21, 1.32, 6.43], [0.67, 3.85, 6.71], [2.55, 0.94, 7.33], [3.0, 3.52, 8.45], [4.87, 1.26, 9.07], [0.23, 3.92, 9.34], [2.1, 1.66, 9.96], [2.56, 4.25, 11.08], [4.43, 1.33, 11.7], [4.9, 3.86, 11.97], [1.67, 0.94, 12.59], [2.1, 3.55, 13.74], [4.0, 1.25, 14.32], [4.46, 3.91, 14.61], [1.24, 1.64, 15.21], [1.64, 4.18, 16.46], [3.61, 1.34, 16.94], [4.0, 3.9, 17.24], [1.07, 3.68, 19.05], [3.95, 0.86, 19.56], [3.67, 3.44, 19.89], [1.51, 0.81, 20.14], [1.3, 3.22, 21.65], [4.46, 0.9, 22.17], [4.02, 3.53, 22.48], [2.07, 1.17, 22.98], [1.7, 3.82, 24.24], [4.91, 0.93, 24.82], [4.45, 3.46, 25.1], [2.56, 0.57, 25.69], [2.12, 3.14, 26.84], [0.24, 0.87, 27.45], [4.89, 3.53, 27.72], [3.0, 1.26, 28.33], [2.56, 3.85, 29.47], [0.67, 0.94, 30.08], [0.21, 3.47, 30.36], [3.43, 0.56, 30.95], [3.02, 3.18, 32.14], [1.09, 0.86, 32.7], [0.65, 3.51, 33.0], [3.84, 1.2, 33.54], [3.83, 8.77, 3.25], [0.65, 6.47, 3.79], [1.09, 9.11, 4.09], [3.01, 6.8, 4.66], [3.43, 9.41, 5.84], [0.2, 6.5, 6.43], [0.67, 9.03, 6.71], [2.55, 6.12, 7.33], [3.0, 8.7, 8.45], [4.87, 6.45, 9.07], [0.23, 9.1, 9.33], [2.1, 6.85, 9.96], [2.56, 9.43, 11.08], [4.44, 6.51, 11.69], [4.9, 9.04, 11.97], [1.67, 6.12, 12.58], [2.1, 8.75, 13.75], [4.01, 6.44, 14.31], [4.47, 9.08, 14.61], [1.25, 6.82, 15.17], [1.64, 9.42, 16.45], [3.64, 6.53, 16.92], [3.98, 9.1, 17.23], [1.03, 6.28, 17.72], [1.04, 8.93, 19.04], [3.99, 6.03, 19.54], [3.71, 8.57, 19.93], [1.62, 5.85, 20.29], [1.3, 8.41, 21.62], [4.47, 6.07, 22.18], [4.04, 8.72, 22.5], [2.1, 6.4, 23.04], [1.7, 9.01, 24.23], [4.91, 6.11, 24.82], [4.45, 8.64, 25.11], [2.56, 5.73, 25.7], [2.12, 8.32, 26.84], [0.24, 6.06, 27.45], [4.89, 8.71, 27.73], [3.01, 6.45, 28.34], [2.56, 9.03, 29.47], [0.67, 6.12, 30.08], [0.21, 8.65, 30.36], [3.43, 5.74, 30.95], [3.02, 8.36, 32.14], [1.09, 6.04, 32.7], [0.65, 8.69, 33.0], [3.84, 6.38, 33.54], [8.95, 8.77, 3.25], [5.76, 6.47, 3.79], [6.2, 9.11, 4.09], [8.12, 6.8, 4.66], [8.54, 9.41, 5.84], [5.32, 6.5, 6.43], [5.78, 9.03, 6.71], [7.66, 6.12, 7.32], [8.12, 8.7, 8.45], [9.99, 6.45, 9.07], [5.34, 9.1, 9.33], [7.22, 6.84, 9.96], [7.68, 9.43, 11.08], [9.55, 6.51, 11.69], [10.02, 9.04, 11.97], [6.79, 6.13, 12.56], [7.22, 8.74, 13.74], [9.12, 6.44, 14.29], [9.58, 9.08, 14.61], [6.39, 6.78, 15.15], [6.75, 9.32, 16.47], [8.82, 6.53, 16.91], [9.13, 9.06, 17.25], [6.15, 6.28, 17.71], [6.17, 8.88, 19.07], [9.08, 6.04, 19.51], [8.81, 8.6, 19.87], [6.73, 5.84, 20.3], [6.41, 8.39, 21.65], [9.58, 6.08, 22.15], [9.15, 8.72, 22.48], [7.22, 6.4, 23.04], [6.81, 9.02, 24.24], [10.02, 6.11, 24.81], [9.57, 8.64, 25.1], [7.68, 5.73, 25.71], [7.23, 8.32, 26.84], [5.35, 6.06, 27.46], [10.0, 8.71, 27.72], [8.12, 6.45, 28.34], [7.67, 9.03, 29.47], [5.79, 6.12, 30.08], [5.33, 8.65, 30.36], [8.54, 5.74, 30.95], [8.13, 8.36, 32.14], [6.21, 6.04, 32.7], [5.76, 8.69, 33.01], [8.95, 6.38, 33.54], [8.95, 13.95, 3.25], [5.76, 11.65, 3.79], [6.2, 14.29, 4.09], [8.12, 11.98, 4.66], [8.54, 14.59, 5.84], [5.32, 11.68, 6.44], [5.78, 14.22, 6.71], [7.66, 11.3, 7.33], [8.12, 13.88, 8.44], [9.99, 11.63, 9.07], [5.34, 14.28, 9.33], [7.22, 12.02, 9.96], [7.67, 14.61, 11.07], [9.55, 11.69, 11.69], [10.02, 14.22, 11.96], [6.79, 11.31, 12.57], [7.2, 13.92, 13.74], [9.13, 11.61, 14.31], [9.56, 14.24, 14.59], [6.37, 11.96, 15.16], [6.73, 14.5, 16.46], [8.75, 11.7, 16.92], [9.09, 14.26, 17.22], [6.12, 11.42, 17.72], [6.16, 14.05, 19.07], [9.1, 11.23, 19.55], [8.79, 13.8, 19.89], [6.74, 11.03, 20.3], [6.4, 13.56, 21.64], [9.59, 11.25, 22.17], [9.15, 13.9, 22.48], [7.22, 11.58, 23.04], [6.81, 14.2, 24.23], [10.03, 11.3, 24.82], [9.57, 13.82, 25.1], [7.68, 10.91, 25.71], [7.23, 13.5, 26.84], [5.35, 11.24, 27.45], [10.0, 13.89, 27.72], [8.12, 11.63, 28.34], [7.67, 14.22, 29.47], [5.79, 11.3, 30.08], [5.32, 13.83, 30.36], [8.54, 10.93, 30.95], [8.13, 13.54, 32.14], [6.21, 11.22, 32.7], [5.76, 13.87, 33.0], [8.95, 11.56, 33.54]], "top_of_the_easiest_route_A": [[2.67, 0.2, 0.0], [0.33, 2.79, 0.0], [2.67, 5.38, 0.0], [0.33, 7.97, 0.0], [7.79, 5.38, 0.0], [5.44, 7.97, 0.0], [7.79, 10.56, 0.0], [5.44, 13.15, 0.0], [4.08, 4.1, 0.68], [1.13, 1.26, 1.16], [1.46, 3.83, 1.49], [3.5, 1.05, 1.92], [3.5, 3.74, 34.87], [1.46, 0.96, 35.31], [1.13, 3.53, 35.64], [4.08, 0.69, 36.11], [4.08, 9.28, 0.68], [1.13, 6.44, 1.16], [1.46, 9.01, 1.49], [3.5, 6.23, 1.92], [3.5, 8.92, 34.87], [1.46, 6.14, 35.31], [1.13, 8.71, 35.64], [4.08, 5.88, 36.11], [9.2, 9.28, 0.68], [6.24, 6.44, 1.16], [6.58, 9.01, 1.49], [8.61, 6.23, 1.92], [8.61, 8.92, 34.87], [6.58, 6.14, 35.31], [6.24, 8.71, 35.64], [9.2, 5.88, 36.11], [9.2, 14.46, 0.68], [6.24, 11.62, 1.16], [6.58, 14.19, 1.49], [8.61, 11.42, 1.92], [8.61, 14.1, 34.87], [6.58, 11.32, 35.31], [6.24, 13.89, 35.64], [9.2, 11.06, 36.11], [5.06, 4.99, 2.42], [2.24, 2.36, 2.82], [4.67, 2.83, 5.04], [1.78, 0.22, 5.46], [4.23, 4.98, 7.66], [1.34, 2.38, 8.09], [3.8, 2.83, 10.28], [0.91, 0.24, 10.73], [3.36, -0.18, 12.95], [0.51, 2.41, 13.36], [3.01, 2.8, 15.67], [0.09, 0.25, 15.95], [2.44, -0.24, 18.4], [4.67, 2.42, 18.37], [0.03, 4.56, 20.84], [2.85, 1.92, 21.22], [0.44, 2.4, 23.46], [3.33, -0.21, 23.87], [0.88, 4.55, 26.08], [3.77, 1.96, 26.5], [1.32, 2.4, 28.7], [4.21, -0.18, 29.12], [1.76, -0.62, 31.33], [4.66, 1.96, 31.75], [2.24, 2.43, 33.97], [5.06, -0.2, 34.37], [5.06, 10.17, 2.42], [2.24, 7.54, 2.82], [4.67, 8.01, 5.05], [1.78, 5.4, 5.46], [4.23, 10.16, 7.67], [1.34, 7.57, 8.09], [3.79, 8.02, 10.3], [0.89, 5.43, 10.71], [3.33, 4.97, 12.89], [0.49, 7.58, 13.33], [2.87, 8.01, 15.58], [0.15, 5.35, 16.0], [2.43, 4.88, 18.45], [4.8, 7.47, 18.38], [0.04, 9.73, 20.84], [2.86, 7.1, 21.22], [0.44, 7.58, 23.46], [3.32, 4.98, 23.88], [0.88, 9.73, 26.08], [3.77, 7.14, 26.5], [1.32, 7.59, 28.7], [4.21, 5.0, 29.12], [1.76, 4.57, 31.33], [4.66, 7.14, 31.75], [2.24, 7.61, 33.97], [5.06, 4.98, 34.37], [10.17, 10.17, 2.42], [7.36, 7.54, 2.82], [9.78, 8.01, 5.05], [6.89, 5.4, 5.46], [9.34, 10.16, 7.67], [6.46, 7.57, 8.09], [8.91, 8.01, 10.3], [6.02, 5.42, 10.71], [8.47, 5.01, 12.94], [5.58, 7.58, 13.33], [8.02, 8.01, 15.57], [5.11, 5.43, 15.83], [7.53, 4.99, 18.59], [9.87, 7.54, 18.42], [5.12, 9.74, 20.8], [7.98, 7.16, 21.27], [5.54, 7.59, 23.46], [8.44, 4.98, 23.88], [5.99, 9.73, 26.08], [8.88, 7.14, 26.5], [6.44, 7.59, 28.7], [9.32, 5.0, 29.12], [6.88, 4.57, 31.33], [9.77, 7.14, 31.75], [7.35, 7.61, 33.97], [10.17, 4.98, 34.37], [10.17, 15.35, 2.42], [7.36, 12.72, 2.82], [9.78, 13.19, 5.05], [6.89, 10.59, 5.46], [9.34, 15.34, 7.67], [6.46, 12.75, 8.09], [8.9, 13.2, 10.3], [6.02, 10.61, 10.72], [8.46, 10.16, 12.91], [5.56, 12.78, 13.34], [8.09, 13.05, 15.47], [5.2, 10.56, 15.99], [7.51, 10.13, 18.4], [9.81, 12.73, 18.36], [5.14, 14.92, 20.86], [7.96, 12.29, 21.23], [5.55, 12.76, 23.46], [8.43, 10.16, 23.88], [5.99, 14.91, 26.08], [8.88, 12.32, 26.5], [6.44, 12.77, 28.7], [9.32, 10.18, 29.12], [6.88, 9.75, 31.33], [9.77, 12.32, 31.75], [7.35, 12.79, 33.97], [10.17, 10.16, 34.37], [3.84, 3.59, 3.25], [0.65, 1.29, 3.79], [1.1, 3.94, 4.09], [3.02, 1.62, 4.65], [3.44, 4.24, 5.83], [0.22, 1.33, 6.43], [0.68, 3.86, 6.7], [2.56, 0.95, 7.32], [3.01, 3.54, 8.44], [4.89, 1.28, 9.06], [0.24, 3.93, 9.32], [2.12, 1.67, 9.94], [2.55, 4.25, 11.06], [4.45, 1.35, 11.69], [4.92, 3.88, 11.9], [1.71, 0.98, 12.57], [2.08, 3.62, 13.77], [4.06, 1.29, 14.3], [4.43, 3.97, 14.42], [1.31, 1.63, 15.19], [1.81, 4.25, 16.44], [3.61, 1.16, 16.91], [0.99, 1.04, 17.74], [0.96, 3.68, 19.09], [3.94, 0.81, 19.57], [3.63, 3.42, 19.92], [1.59, 0.61, 20.34], [1.24, 3.14, 21.65], [4.45, 0.86, 22.19], [4.0, 3.51, 22.51], [2.09, 1.2, 23.06], [1.66, 3.82, 24.24], [4.89, 0.9, 24.84], [4.43, 3.44, 25.12], [2.55, 0.52, 25.73], [2.09, 3.1, 26.84], [0.22, 0.85, 27.47], [4.87, 3.51, 27.74], [3.0, 1.25, 28.36], [2.54, 3.84, 29.47], [0.66, 0.92, 30.09], [0.2, 3.46, 30.36], [3.42, 0.55, 30.96], [3.01, 3.17, 32.14], [1.09, 0.85, 32.7], [0.64, 3.5, 33.01], [3.83, 1.2, 33.55], [3.84, 8.78, 3.25], [0.65, 6.47, 3.79], [1.1, 9.12, 4.09], [3.02, 6.8, 4.65], [3.43, 9.42, 5.84], [0.22, 6.52, 6.43], [0.68, 9.05, 6.71], [2.56, 6.14, 7.31], [3.01, 8.73, 8.45], [4.89, 6.47, 9.06], [0.24, 9.12, 9.34], [2.12, 6.85, 9.94], [2.57, 9.44, 11.1], [4.47, 6.54, 11.67], [4.92, 9.07, 11.97], [1.69, 6.18, 12.53], [2.11, 8.79, 13.76], [4.01, 6.5, 14.27], [4.47, 9.1, 14.62], [1.27, 6.79, 15.14], [1.55, 9.27, 16.49], [3.66, 6.42, 16.88], [3.95, 8.97, 17.24], [0.98, 6.25, 17.75], [0.92, 8.88, 19.04], [3.99, 5.99, 19.55], [3.62, 8.55, 19.86], [1.62, 5.76, 20.38], [1.25, 8.33, 21.64], [4.45, 6.04, 22.2], [3.99, 8.69, 22.48], [2.09, 6.39, 23.08], [1.66, 9.0, 24.23], [4.89, 6.09, 24.84], [4.42, 8.62, 25.11], [2.55, 5.7, 25.74], [2.09, 8.29, 26.84], [0.22, 6.04, 27.47], [4.87, 8.69, 27.73], [3.0, 6.44, 28.36], [2.54, 9.02, 29.47], [0.66, 6.11, 30.09], [0.2, 8.64, 30.36], [3.42, 5.73, 30.96], [3.01, 8.35, 32.14], [1.09, 6.04, 32.7], [0.64, 8.68, 33.01], [3.83, 6.38, 33.55], [8.95, 8.78, 3.25], [5.76, 6.47, 3.78], [6.21, 9.12, 4.09], [8.14, 6.8, 4.65], [8.55, 9.42, 5.84], [5.33, 6.51, 6.43], [5.79, 9.05, 6.71], [7.67, 6.14, 7.31], [8.12, 8.73, 8.45], [10.0, 6.46, 9.06], [5.36, 9.12, 9.33], [7.24, 6.85, 9.93], [7.67, 9.43, 11.09], [9.57, 6.53, 11.68], [10.02, 9.06, 11.96], [6.82, 6.18, 12.53], [7.22, 8.8, 13.76], [9.18, 6.47, 14.3], [9.59, 9.12, 14.61], [6.46, 6.74, 15.1], [6.73, 9.25, 16.51], [8.78, 6.51, 16.91], [9.13, 9.06, 17.23], [6.16, 6.1, 17.62], [6.12, 8.8, 19.08], [9.06, 6.04, 19.61], [8.72, 8.6, 19.89], [6.69, 5.86, 20.36], [6.36, 8.36, 21.67], [9.56, 6.04, 22.21], [9.11, 8.69, 22.5], [7.19, 6.39, 23.08], [6.78, 9.0, 24.25], [10.01, 6.09, 24.84], [9.54, 8.62, 25.11], [7.67, 5.7, 25.73], [7.21, 8.29, 26.85], [5.34, 6.04, 27.47], [9.98, 8.69, 27.73], [8.11, 6.44, 28.36], [7.65, 9.02, 29.47], [5.78, 6.11, 30.09], [5.31, 8.64, 30.36], [8.54, 5.73, 30.96], [8.12, 8.35, 32.14], [6.2, 6.04, 32.7], [5.76, 8.68, 33.01], [8.95, 6.38, 33.55], [8.95, 13.96, 3.25], [5.76, 11.65, 3.79], [6.21, 14.3, 4.09], [8.13, 11.98, 4.65], [8.55, 14.6, 5.84], [5.33, 11.7, 6.43], [5.79, 14.23, 6.69], [7.68, 11.32, 7.31], [8.12, 13.91, 8.45], [10.0, 11.64, 9.06], [5.36, 14.3, 9.3], [7.24, 12.03, 9.93], [7.67, 14.6, 11.11], [9.57, 11.72, 11.68], [10.02, 14.25, 11.97], [6.83, 11.38, 12.54], [7.18, 14.04, 13.85], [9.13, 11.67, 14.28], [9.61, 14.28, 14.6], [6.41, 11.98, 15.14], [4.87, 14.02, 16.75], [8.78, 11.63, 16.87], [8.69, 14.19, 17.19], [6.11, 11.4, 17.74], [6.09, 14.07, 19.11], [9.07, 11.23, 19.55], [8.71, 13.79, 19.89], [6.72, 10.95, 20.34], [6.38, 13.53, 21.66], [9.55, 11.22, 22.2], [9.12, 13.87, 22.5], [7.2, 11.56, 23.07], [6.78, 14.18, 24.24], [10.0, 11.27, 24.84], [9.54, 13.8, 25.11], [7.66, 10.88, 25.73], [7.21, 13.47, 26.85], [5.34, 11.22, 27.47], [9.98, 13.87, 27.73], [8.11, 11.62, 28.36], [7.65, 14.21, 29.48], [5.78, 11.29, 30.09], [5.31, 13.82, 30.36], [8.54, 10.91, 30.96], [8.12, 13.53, 32.14], [6.2, 11.22, 32.7], [5.76, 13.86, 33.01], [8.95, 11.56, 33.55]]}, "notes_on_the_results": {"doubts": ["For the O vacancy, at the boundary: it probably lies lower just beyond the searched zone, so it may not stay at the boundary.", "For the O vacancy, in the perfect crystal: the final single point at its highest point in any direction is magnetic, which lowers it by 0.13 eV in r²SCAN, 0.20 eV in HSE06 and 0.21 eV in DD-PBE0, and it wasn't relaxed in that state."]}, "run_times": ["search for forms and paths on the learned potential PET-MAD, 3 runs (335 atoms): 94 to 3,174 s each on 16 vCPUs (AMD EPYC, AMD EPYC 9755).", "r²SCAN relaxations of forms, paths and saddles in the DFT code, 37 runs (335 atoms): 713 to 8,281 s each on 32 vCPUs (AMD EPYC, AMD EPYC 9755, Intel Xeon, Intel Xeon 6975P-C, Intel Xeon Platinum 8259CL).", "search for forms and paths on the learned potential PET-MAD, 22 runs (239 to 335 atoms): 1 to 2,076 s each on 8 vCPUs (AMD EPYC, AMD EPYC 9755, Intel Xeon).", "r²SCAN relaxations of forms, paths and saddles in the DFT code, 25 runs (335 atoms): 18 to 190 s each on one H100.", "force constants on the learned potential PET-MAD, from which DFT's optimiser starts (335 atoms): 155 s on 8 vCPUs (AMD EPYC 9755).", "r²SCAN single point, with a search for lower electronic states, in the DFT code, 15 runs (239 to 335 atoms): 27 to 209 s each on one H100.", "HSE06 stresses of the perfect crystal, for its lattice, in the DFT code (12 atoms): 42 s on 16 vCPUs (AMD EPYC).", "HSE06 single point, with a search for lower electronic states, in the DFT code, 7 runs (239 to 336 atoms): 88 to 930 s each on one H100.", "r²SCAN electronic permittivity of the perfect crystal (12 atoms): 29 s on 16 vCPUs (AMD EPYC).", "DD-PBE0 stresses of the perfect crystal, for its lattice, in the DFT code (12 atoms): 34 s on 16 vCPUs (AMD EPYC).", "DD-PBE0 single point, with a search for lower electronic states, in the DFT code, 7 runs (239 to 336 atoms): 112 to 2,099 s each on one H100.", "PBEsol stresses of the perfect crystal, for its lattice, in the DFT code (12 atoms): 10 s on 16 vCPUs (AMD EPYC).", "PBEsol single point, with a search for lower electronic states, in the DFT code, 6 runs (239 to 335 atoms): 18 to 78 s each on one H100.", "r²SCAN single point, with a search for lower electronic states, in the DFT code (336 atoms): 50 s on one H200.", "PBEsol single point, with a search for lower electronic states, in the DFT code, 2 runs (240 to 336 atoms): 21 to 29 s each on one H200.", "r²SCAN band edges of the perfect crystal (12 atoms): 5 s on 16 vCPUs (AMD EPYC).", "HSE06 band edges of the perfect crystal (12 atoms): 14 s on 16 vCPUs (AMD EPYC).", "DD-PBE0 band edges of the perfect crystal (12 atoms): 16 s on 16 vCPUs (AMD EPYC).", "PBEsol band edges of the perfect crystal (12 atoms): 4 s on 16 vCPUs (AMD EPYC).", "r²SCAN relaxations of forms, paths and saddles in the DFT code, 4 runs (239 atoms): 866 to 2,949 s each on 16 vCPUs (Intel Xeon).", "HSE06 single point, with a search for lower electronic states, in the DFT code (240 atoms): 86 s on one H200.", "DD-PBE0 single point, with a search for lower electronic states, in the DFT code (240 atoms): 99 s on one H200."]}